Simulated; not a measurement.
{"formula": "MgIrZn", "space_group": "Imma", "property": "magnetic ground state among collinear orders", "method": {"name": "r²SCAN", "program": "dft", "known_error": "On metals with no moment on V to Ni or in an f shell in our tests, it told rightly whether a magnet has a net moment or is an antiferromagnet in 4 of 7, gave moments to 7 of 18 that have no magnetic order, and made weak magnets' moments several times too large. Its competing phases and elements may have used any of our builds. Put on one zero, their energies agreed within 0.13 meV per atom in nine of ten, but about one magnetic run in fifty ended in another state."}, "notes": ["The moments are spins alone, and a site's is that within a sphere whose radius is about 0.4 of its atom's shortest bond.", "The values with spin–orbit coupling rest on a further run, with no atom moved and the spins started along c. All the others leave it out."], "caution": "Some of these results are doubtful; see the notes after them.", "values": {"magnetic_order": "antiferromagnetic", "kind_of_order_is_decided_in_this_method": false, "net_moment_μB_per_formula_unit": 0.0, "site_moments_μB": {"Ir": [0.18, -0.18]}, "with_spin_orbit": {"sizes_of_spin_moments_μB": {"Ir": 0.06}}, "without_it_on_the_same_k_points": {"sizes_of_spin_moments_μB": {"Ir": 0.19}}, "list_of_orders": [{"order": "the ground state's order (spins opposed in half of the Ir–Ir pairs at 4.26 Å)", "energy_meV_per_magnetic_atom": -0.8}, {"order": "parallel spins", "energy_meV_per_magnetic_atom": 0}, {"order": "spins opposed in all of the Ir–Ir pairs at 4.26 Å", "energy_meV_per_magnetic_atom": 0.5}, {"order": "no moments", "energy_meV_per_magnetic_atom": 3.3}]}, "structure": {"cell": {"a": 4.922, "b": 5.488, "c": 6.956}, "sites": [["Mg", "4e", 0, 0.25, 0.6381], ["Ir", "4a", 0, 0, 0], ["Zn", "4c", 0.25, 0.25, 0.25]], "relaxed_in": "r²SCAN", "starting_structure": "a calculated one from the Open Quantum Materials Database"}, "ground_state": {"method": "r²SCAN", "program": "dft", "energy_above_hull_meV_per_atom": 0}, "notes_on_the_results": {"notes": ["By their coarse meshes of k-points, the list's energies can be several meV off.", "The magnetic order is undecided, since the lowest states are too close to rank with confidence. The values are for one of them. Spins are parallel out to 2.74 Å, and opposed in half of the Ir–Ir pairs at 4.26 Å and in all at 4.92 Å. The spins form alternating (101) layers, 4.0 Å apart. DFT often gives a metal weak moments that the real one lacks, so this one's may not be real.", "This is the lowest state found from eight collinear starts. The list's distances and energies, per Ir, are from rougher runs with fewer k-points, on the structure relaxed from parallel spins. With the full k-points, and relaxed only where that promised a gain, this state lies 0.8 meV per Ir below parallel spins. Relaxing this order promised next to no gain, so its structure is the one to which the parallel start relaxed.", "Spin–orbit coupling takes the ground state's density of states at the Fermi level from 0.44 to 0.55 per eV per atom."]}}